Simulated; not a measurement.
{"series": "Capture at the levels of Mg_Ti in anatase TiO₂", "what_changes": "the charge", "about": "These values are gathered from the members' own records, and the series may have further members that aren't given here. A pair of members is compared in the methods that have both. The methods disagree on it if two put it in opposite orders, each by more than any stated margin, and it's otherwise too close to tell if one is within that margin. Signs are counted likewise. A percentage is null where the mean size is within the margin. Agreement between methods doesn't show that they're right.", "quantities": [{"quantity": "the level above the valence band, in eV", "methods_and_checks": ["DFT, in supercells of 120 to 224 sites, with the screened hybrid HSE06, r²SCAN with 1/ε∞ of exact exchange (DD-r²SCAN), the middle-range hybrid HISS and plain r²SCAN. Each has its own band edges and its own curves, along the line between the two charges' minima. A small v is a vacancy. HSE06's levels passed their lab check, missing 55 measured ones, mostly in Si, Ge and GaN, by 0.13 eV on average (10% of the gap), while HISS's and r²SCAN's failed it. HSE06's differences within a host missed by 0.14 eV, nearly their own mean size, its only three in oxides were about 0.4 eV too shallow, and no gate oxide or silicon nitride was checked."], "members": [{"member": "(+2/+1)", "note": "Its own record has further notes. It's outside the gap in r²SCAN. The search for starts, in HSE06 or r²SCAN, met a state well under its own lowest Mg_Ti(+2), at this charge or another, in which the host had rearranged further or another defect had formed. That state wasn't taken as a start. The search for starts, in HSE06 or r²SCAN, met a state well under its own lowest Mg_Ti(+1), at this charge or another, in which the host had rearranged further or another defect had formed. That state wasn't taken as a start.", "HSE06": 0.59, "DD-r²SCAN": 0.79, "HISS": 1.13, "r²SCAN": -0.05}, {"member": "(+1/0)", "note": "Its own record has further notes. The search for starts, in HSE06 or r²SCAN, met a state well under its own lowest Mg_Ti(+1), at this charge or another, in which the host had rearranged further or another defect had formed. That state wasn't taken as a start. The search for starts, in HSE06 or r²SCAN, met a state well under its own lowest Mg_Ti(0), at this charge or another, in which the host had rearranged further or another defect had formed. That state wasn't taken as a start.", "HSE06": 0.82, "DD-r²SCAN": 1.02, "HISS": 1.43, "r²SCAN": 0.11}, {"member": "(-1/-2)", "note": "-1 is never the stable charge.", "HSE06": 0.96, "DD-r²SCAN": 1.15, "HISS": 1.57}]}, {"quantity": "the mean of the two charges' relaxation energies, in eV", "methods_and_checks": ["DFT, in supercells of 120 to 224 sites, with the screened hybrid HSE06, r²SCAN with 1/ε∞ of exact exchange (DD-r²SCAN), the middle-range hybrid HISS and plain r²SCAN. Each has its own band edges and its own curves, along the line between the two charges' minima. A small v is a vacancy. These missed their lab check: 20 in HSE06, mostly in GaN, were too large by 0.17 eV on average (53% of their mean), as an offset and not a factor, though changes within a host were good to 28%."], "members": [{"member": "(+2/+1)", "note": "Its own record has further notes. DD-r²SCAN's, HISS's and r²SCAN's rest on an extended curve.", "HSE06": 1.13, "DD-r²SCAN": 1.36, "HISS": 1.57}, {"member": "(+1/0)", "note": "Its own record has further notes. HSE06's, DD-r²SCAN's and r²SCAN's rest on an extended curve.", "HSE06": 1.41, "DD-r²SCAN": 1.44, "HISS": 1.68}, {"member": "(-1/-2)", "note": "-1 is never the stable charge. HSE06's, DD-r²SCAN's and r²SCAN's rest on an extended curve.", "HSE06": 1.42, "DD-r²SCAN": 1.45, "HISS": 1.7, "r²SCAN": 1.04}]}, {"quantity": "the classical barrier to capturing an electron, in eV, where the level is in the gap and the curves give one under 2.5", "methods_and_checks": ["DFT, in supercells of 120 to 224 sites, with the screened hybrid HSE06, r²SCAN with 1/ε∞ of exact exchange (DD-r²SCAN), the middle-range hybrid HISS and plain r²SCAN. Each has its own band edges and its own curves, along the line between the two charges' minima. A small v is a vacancy. These missed their lab check: half of 16 in HSE06 were 0.12 to 2.3 eV where the measured activation energy is under 0.09, so a high one doesn't show that the real capture is slow."], "members": [{"member": "(+2/+1)", "note": "Its own record has further notes. HSE06's and DD-r²SCAN's rest on an extended curve."}, {"member": "(+1/0)", "note": "Its own record has further notes."}, {"member": "(-1/-2)", "note": "-1 is never the stable charge."}]}, {"quantity": "the classical barrier to capturing a hole, in eV, where the level is in the gap and the curves give one under 2.5", "methods_and_checks": ["DFT, in supercells of 120 to 224 sites, with the screened hybrid HSE06, r²SCAN with 1/ε∞ of exact exchange (DD-r²SCAN), the middle-range hybrid HISS and plain r²SCAN. Each has its own band edges and its own curves, along the line between the two charges' minima. A small v is a vacancy. These missed their lab check: half of 16 in HSE06 were 0.12 to 2.3 eV where the measured activation energy is under 0.09, so a high one doesn't show that the real capture is slow."], "members": [{"member": "(+2/+1)", "note": "Its own record has further notes. HSE06's, DD-r²SCAN's and HISS's rest on an extended curve.", "HSE06": 0.09, "DD-r²SCAN": 0.05, "HISS": 0.03}, {"member": "(+1/0)", "note": "Its own record has further notes. HSE06's, DD-r²SCAN's and r²SCAN's rest on an extended curve.", "HSE06": 0.05, "DD-r²SCAN": 0.02, "HISS": 0.01}, {"member": "(-1/-2)", "note": "-1 is never the stable charge. HSE06's, DD-r²SCAN's, HISS's and r²SCAN's rest on an extended curve.", "HSE06": 0.02, "DD-r²SCAN": 0.01, "HISS": 0.0}]}]}